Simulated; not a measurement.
{"material": "IrGa on H-terminated diamond(110)", "family": "contacts to diamond", "design": {"semiconductor": "diamond", "face": "(110)", "contact": "IrGa", "termination": "H"}, "name": "IrGa on H-terminated diamond(110)", "semiconductor": "diamond", "semiconductor_face": "(110)", "contact": "IrGa", "contact_structure": "relaxed from COD 1523837", "contact_space_group": "Pm-3m", "spin": "none, so any magnetic order is left out", "terminating_element": "H", "segregated_element": null, "method": "Periodic cells of alternating semiconductor and contact, each with two interfaces and its own orientation of the contact, which takes the strain. The learned potential PET-MAD chose each cell's endings and arrangement. Our DFT code then relaxed all but the semiconductor's middle in r²SCAN (PAW, 480 eV). A barrier joins r²SCAN's Fermi level to the bulk's HSE06 band edges through the electrostatic potential in that middle, with spin–orbit coupling in the valence edge. It and the interface energy are means of the cell's two interfaces. The interface energy is against the bulk semiconductor and the strained contact, whose strain energy is the learned potential's, at the chemical potentials given, which are in the middle of any range that is left free, and against the pure element for any added atoms. That with no reservoir has each cell at the potentials that favour it least, of those that the two crystals allow. A relaxation has settled once its forces are under 0.12 eV/Å and the next step promises under 0.03 eV, or once they are under 0.35 eV/Å and two steps have gained under 0.03 eV.", "check_against_measurements": {"summary": "This method failed its comparison with measurements on such contacts. Against published hole barriers of 38 contacts on bare or terminated diamond, it was 0.62 eV off (root mean square), and 0.31 eV too high on average. The difference between two contacts or terminations was 0.66 eV off, which ties with the 0.67 eV of predicting none. Compounds and interface energies are unchecked. That comparison came before terminated faces were made to keep their order, and a rerun of most of those cases was no better. The calculated gap is 5.30 eV, against a measured 5.47 (as quoted by Baumann and Nemanich, Journal of Applied Physics 83, 2072, 1998). So these values are this method's, and aren't known to be a real contact's.", "properties": {}}, "notes": ["the interface energy includes the added atoms' binding, against their own gas or crystal, so it can be negative", "every interface is clean and at 0 K; the search lets the outer 3 to 4 Å of each crystal mix, which for a reactive metal can take up most or all of the contact, as that may be only 11 Å thick", "the search is short and can miss the lowest arrangement, and the barriers have no image lowering or band bending", "the k-mesh is shifted to leave out the zone's centre, so states at a band's very edge aren't sampled; a negative barrier means that the Fermi level lies in the band, and its size is rough", "VASP supplied the band edges' small steps from the k-mesh to the true extrema, and the spin–orbit shift", "each face has one terminating atom for each of its outer atoms, and the search favoured arrangements that keep that layer on it under the contact"], "caution": "Some of these results are doubtful; see the notes after them.", "electron_barrier_eV": 4.92, "hole_barrier_eV": 0.38, "hse06_band_gap_eV": 5.3, "interface_energy_J_per_m2": 0.37, "interface_energy_with_no_reservoir_J_per_m2": 0.75, "values_are": "means over the cells", "cells_without_a_result": 0, "barrier_standard_error_eV": 0.08, "barrier_standard_error_is": "from the 0.14 eV by which such a contact's cells usually scatter", "chemical_potentials_against_the_elements_eV": {"C": 0.0, "Ir": -0.43, "Ga": -0.43}, "cells": [{"contact_face": "(110)", "contact_strains_percent": [1.9, 1.9], "area_angstrom2": 26.9, "formula": "C90H12Ga14Ir11", "electron_barrier_eV": 4.89, "hole_barrier_eV": 0.41, "interface_energy_J_per_m2": 0.43, "k_mesh": [6, 4, 1], "largest_force_eV_per_angstrom": 0.26, "relaxation_settled": true, "thickest_mixed_layer_angstrom": 0.0, "contact_atoms": 25, "contact_atoms_over_3.6_angstrom_from_the_semiconductors": 25, "structure_from_the_learned_potential": {"lattice_angstrom": [[2.518, 3.561, 0.0], [-5.035, 3.561, 0.0], [-1.093, -0.249, 37.559]], "species": ["Ir", "Ga", "Ga", "Ir", "Ir", "Ga", "Ga", "H", "H", "H", "H", "H", "H", "C", "C", "C", "C", "C", "C", "C", "C", "C", "C", "C", "C", "C", "C", "C", "C", "C", "C", "C", "C", "C", "C", "C", "C", "C", "C", "C", "C", "C", "C", "C", "C", "C", "C", "C", "C", "C", "C", "C", "C", "C", "C", "C", "C", "C", "C", "C", "C", "C", "C", "C", "C", "C", "C", "C", "C", "C", "C", "C", "C", "C", "C", "C", "C", "C", "C", "C", "C", "C", "C", "C", "C", "C", "C", "C", "C", "C", "C", "C", "C", "C", "C", "C", "C", "C", "C", "C", "C", "C", "C", "H", "H", "H", "H", "H", "H", "Ir", "Ga", "Ga", "Ir", "Ga", "Ga", "Ir", "Ir", "Ga", "Ga", "Ir", "Ir", "Ga", "Ga", "Ir", "Ir", "Ga", "Ga"], "cartesian_positions_angstrom": [[-1.622, 2.025, -15.54], [-1.69, 4.741, -15.304], [0.965, 2.864, -15.306], [-4.139, 3.803, -15.35], [-0.362, 3.802, -13.478], [-2.768, 2.828, -13.289], [-0.487, 1.222, -13.289], [-3.769, 4.763, -10.328], [0.008, 3.246, -10.332], [-2.506, 3.25, -10.321], [-1.26, 1.21, -10.325], [-1.245, 4.766, -10.327], [-2.511, 6.802, -10.324], [1.262, 1.798, -9.412], [0.004, 2.653, -9.414], [-1.252, 5.358, -9.407], [-1.254, 1.8, -9.406], [-2.514, 6.208, -9.407], [-2.512, 2.652, -9.406], [0.005, 3.56, -8.181], [-1.254, 4.446, -8.178], [-3.772, 4.446, -8.182], [-2.513, 3.562, -8.178], [-1.256, 0.886, -8.178], [-5.031, 3.564, -8.182], [-3.774, 5.339, -6.924], [-1.259, 5.342, -6.922], [0.001, 2.668, -6.922], [-1.258, 1.776, -6.917], [-2.516, 2.668, -6.921], [-2.517, 6.236, -6.92], [-3.776, 4.453, -5.663], [-1.26, 4.45, -5.667], [-1.261, 0.888, -5.658], [-5.035, 3.563, -5.66], [-0.002, 3.558, -5.664], [-2.519, 3.559, -5.664], [-2.516, 6.23, -4.406], [0.001, 2.669, -4.404], [-2.52, 2.671, -4.405], [1.26, 1.78, -4.404], [-1.261, 1.783, -4.404], [-1.259, 5.338, -4.407], [-2.518, 3.561, -3.147], [-1.259, 4.451, -3.147], [-2.518, 7.121, -3.147], [-3.777, 4.451, -3.147], [0.0, 3.561, -3.147], [-1.259, 0.89, -3.147], [-1.259, 5.341, -1.888], [-2.518, 2.67, -1.888], [-3.777, 5.341, -1.888], [-2.518, 6.231, -1.888], [-1.259, 1.78, -1.888], [0.0, 2.67, -1.888], [-2.518, 3.561, -0.629], [-1.259, 4.451, -0.629], [-2.518, 7.121, -0.629], [-3.777, 4.451, -0.629], [0.0, 3.561, -0.629], [1.259, 4.451, -0.629], [-1.259, 5.341, 0.629], [-2.518, 2.67, 0.629], [-3.777, 5.341, 0.629], [-2.518, 6.231, 0.629], [-1.259, 1.78, 0.629], [0.0, 2.67, 0.629], [-2.518, 3.561, 1.888], [-1.259, 4.451, 1.888], [-2.518, 7.121, 1.888], [-3.777, 4.451, 1.888], [0.0, 3.561, 1.888], [1.259, 4.451, 1.888], [-1.259, 5.341, 3.147], [-2.518, 2.67, 3.147], [-3.777, 5.341, 3.147], [-2.518, 6.231, 3.147], [-1.259, 1.78, 3.147], [0.0, 2.67, 3.147], [0.002, 3.561, 4.404], [-2.519, 3.561, 4.404], [-1.259, 4.45, 4.404], [-3.779, 4.45, 4.405], [1.26, 4.452, 4.406], [-0.002, -0.003, 4.407], [-1.262, 5.339, 5.663], [-2.52, 2.67, 5.661], [-0.002, 2.673, 5.662], [-2.522, 6.229, 5.665], [-1.26, 1.781, 5.664], [1.255, 1.778, 5.665], [-1.263, 4.449, 6.924], [-0.003, 3.566, 6.921], [1.256, 4.45, 6.922], [2.514, 3.566, 6.92], [-2.522, 3.565, 6.919], [-3.78, 4.45, 6.929], [-2.52, 6.216, 8.147], [-0.01, 2.656, 8.15], [-2.524, 2.656, 8.151], [-1.262, 5.363, 8.15], [-1.267, 1.8, 8.152], [1.253, 1.809, 8.153], [-2.522, 6.811, 9.063], [-1.261, 1.199, 9.065], [-0.007, 3.248, 9.069], [-1.266, 4.767, 9.067], [-2.523, 3.251, 9.068], [-3.78, 4.785, 9.083], [1.064, 1.782, 11.853], [1.213, 4.349, 12.015], [-1.608, 6.343, 12.029], [-0.191, 5.345, 13.845], [-0.203, 2.681, 13.759], [-2.698, 4.447, 13.76], [-1.452, 3.561, 15.901], [1.068, 1.785, 15.93], [1.146, 4.398, 15.788], [-1.526, 6.286, 15.791], [-0.193, 5.34, 17.935], [2.324, 3.562, 17.994], [-0.208, 2.679, 17.981], [-2.696, 4.439, 17.98], [-1.454, 3.558, 20.055], [1.064, 1.778, 20.077], [1.073, 4.44, 20.049], [-1.464, 6.234, 20.046]]}, "structure_relaxed_in_r2scan": {"lattice_angstrom": [[2.518, 3.561, 0.0], [-5.035, 3.561, 0.0], [-1.093, -0.247, 37.493]], "species": ["Ir", "Ga", "Ga", "Ir", "Ir", "Ga", "Ga", "H", "H", "H", "H", "H", "H", "C", "C", "C", "C", "C", "C", "C", "C", "C", "C", "C", "C", "C", "C", "C", "C", "C", "C", "C", "C", "C", "C", "C", "C", "C", "C", "C", "C", "C", "C", "C", "C", "C", "C", "C", "C", "C", "C", "C", "C", "C", "C", "C", "C", "C", "C", "C", "C", "C", "C", "C", "C", "C", "C", "C", "C", "C", "C", "C", "C", "C", "C", "C", "C", "C", "C", "C", "C", "C", "C", "C", "C", "C", "C", "C", "C", "C", "C", "C", "C", "C", "C", "C", "C", "C", "C", "C", "C", "C", "C", "H", "H", "H", "H", "H", "H", "Ir", "Ga", "Ga", "Ir", "Ga", "Ga", "Ir", "Ir", "Ga", "Ga", "Ir", "Ir", "Ga", "Ga", "Ir", "Ir", "Ga", "Ga"], "cartesian_positions_angstrom": [[-1.617, 2.024, -15.527], [-1.678, 4.737, -15.32], [0.961, 2.872, -15.319], [-4.136, 3.804, -15.294], [-0.358, 3.805, -13.478], [-2.762, 2.831, -13.278], [-0.473, 1.219, -13.276], [-3.768, 4.765, -10.338], [0.003, 3.238, -10.344], [-2.51, 3.246, -10.337], [-1.265, 1.209, -10.334], [-1.247, 4.763, -10.344], [-2.513, 6.798, -10.342], [1.267, 1.797, -9.421], [0.008, 2.651, -9.421], [-1.25, 5.354, -9.426], [-1.254, 1.801, -9.417], [-2.508, 6.209, -9.423], [-2.512, 2.652, -9.419], [0.006, 3.565, -8.19], [-1.252, 4.448, -8.19], [-3.773, 4.443, -8.191], [-2.511, 3.567, -8.19], [-1.253, 0.887, -8.189], [-5.033, 3.562, -8.193], [-3.772, 5.34, -6.932], [-1.258, 5.341, -6.926], [0.004, 2.668, -6.93], [-1.258, 1.779, -6.925], [-2.516, 2.671, -6.929], [-2.514, 6.234, -6.927], [-3.775, 4.452, -5.671], [-1.258, 4.449, -5.668], [-1.259, 0.889, -5.664], [-5.035, 3.562, -5.667], [-0.001, 3.558, -5.671], [-2.519, 3.56, -5.669], [-2.516, 6.231, -4.408], [0.001, 2.672, -4.408], [-2.516, 2.672, -4.408], [1.259, 1.78, -4.408], [-1.26, 1.781, -4.406], [-1.258, 5.34, -4.409], [-2.518, 3.561, -3.147], [-1.259, 4.451, -3.147], [-2.518, 7.121, -3.147], [-3.777, 4.451, -3.147], [0.0, 3.561, -3.147], [-1.259, 0.89, -3.147], [-1.259, 5.341, -1.888], [-2.518, 2.67, -1.888], [-3.777, 5.341, -1.888], [-2.518, 6.231, -1.888], [-1.259, 1.78, -1.888], [0.0, 2.67, -1.888], [-2.518, 3.561, -0.629], [-1.259, 4.451, -0.629], [-2.518, 7.121, -0.629], [-3.777, 4.451, -0.629], [0.0, 3.561, -0.629], [1.259, 4.451, -0.629], [-1.259, 5.341, 0.629], [-2.518, 2.67, 0.629], [-3.777, 5.341, 0.629], [-2.518, 6.231, 0.629], [-1.259, 1.78, 0.629], [0.0, 2.67, 0.629], [-2.518, 3.561, 1.888], [-1.259, 4.451, 1.888], [-2.518, 7.121, 1.888], [-3.777, 4.451, 1.888], [0.0, 3.561, 1.888], [1.259, 4.451, 1.888], [-1.259, 5.341, 3.147], [-2.518, 2.67, 3.147], [-3.777, 5.341, 3.147], [-2.518, 6.231, 3.147], [-1.259, 1.78, 3.147], [0.0, 2.67, 3.147], [0.001, 3.564, 4.404], [-2.517, 3.56, 4.407], [-1.259, 4.451, 4.405], [-3.777, 4.45, 4.407], [1.26, 4.454, 4.409], [-0.002, -0.0, 4.408], [-1.262, 5.341, 5.664], [-2.52, 2.669, 5.663], [-0.002, 2.674, 5.664], [-2.521, 6.231, 5.667], [-1.259, 1.782, 5.668], [1.255, 1.782, 5.667], [-1.262, 4.448, 6.926], [-0.004, 3.564, 6.928], [1.254, 4.445, 6.925], [2.515, 3.568, 6.926], [-2.521, 3.563, 6.926], [-3.778, 4.448, 6.932], [-2.52, 6.212, 8.156], [-0.006, 2.653, 8.162], [-2.52, 2.651, 8.157], [-1.263, 5.364, 8.154], [-1.263, 1.798, 8.156], [1.255, 1.803, 8.161], [-2.528, 6.806, 9.073], [-1.256, 1.211, 9.08], [-0.003, 3.232, 9.088], [-1.273, 4.779, 9.078], [-2.518, 3.242, 9.078], [-3.779, 4.788, 9.095], [1.063, 1.77, 11.857], [1.236, 4.321, 12.064], [-1.627, 6.344, 12.058], [-0.195, 5.335, 13.814], [-0.189, 2.66, 13.789], [-2.718, 4.448, 13.788], [-1.454, 3.556, 15.873], [1.065, 1.776, 15.933], [1.132, 4.398, 15.77], [-1.521, 6.275, 15.769], [-0.194, 5.337, 17.892], [2.324, 3.557, 18.003], [-0.206, 2.676, 17.946], [-2.698, 4.438, 17.946], [-1.452, 3.557, 19.986], [1.066, 1.777, 20.053], [1.072, 4.443, 20.02], [-1.458, 6.232, 20.021]]}}, {"contact_face": "(110)", "contact_strains_percent": [-3.9, -3.9], "area_angstrom2": 35.9, "formula": "C104H16Ga18Ir14", "electron_barrier_eV": 4.92, "hole_barrier_eV": 0.37, "interface_energy_J_per_m2": -0.0, "rough_electron_barriers_at_the_semiconductors_upper_and_lower_faces_from_the_field_in_its_middle_eV": [5.0, 4.84], "k_mesh": [6, 4, 1], "largest_force_eV_per_angstrom": 0.139, "relaxation_settled": true, "thickest_mixed_layer_angstrom": 0.0, "contact_atoms": 32, "contact_atoms_over_3.6_angstrom_from_the_semiconductors": 32, "structure_from_the_learned_potential": {"lattice_angstrom": [[5.035, 0.0, 0.0], [0.0, 7.121, 0.0], [0.602, 2.47, 34.752]], "species": ["Ga", "Ga", "Ga", "Ir", "Ir", "Ir", "Ir", "Ga", "Ga", "Ga", "H", "H", "H", "H", "H", "H", "H", "H", "C", "C", "C", "C", "C", "C", "C", "C", "C", "C", "C", "C", "C", "C", "C", "C", "C", "C", "C", "C", "C", "C", "C", "C", "C", "C", "C", "C", "C", "C", "C", "C", "C", "C", "C", "C", "C", "C", "C", "C", "C", "C", "C", "C", "C", "C", "C", "C", "C", "C", "C", "C", "C", "C", "C", "C", "C", "C", "C", "C", "C", "C", "C", "C", "C", "C", "C", "C", "C", "C", "C", "C", "C", "C", "C", "C", "C", "C", "C", "C", "C", "C", "C", "C", "C", "C", "C", "C", "C", "C", "C", "C", "C", "C", "C", "C", "C", "C", "C", "C", "C", "C", "C", "C", "H", "H", "H", "H", "H", "H", "H", "H", "Ga", "Ga", "Ga", "Ir", "Ir", "Ir", "Ga", "Ga", "Ga", "Ir", "Ir", "Ir", "Ir", "Ga", "Ga", "Ga", "Ir", "Ir", "Ir", "Ga", "Ga", "Ga"], "cartesian_positions_angstrom": [[4.649, 3.661, -14.753], [2.914, 6.031, -14.766], [1.259, 1.28, -14.527], [2.096, 3.596, -14.752], [0.431, 6.083, -14.789], [3.782, 1.28, -14.758], [3.774, 4.878, -12.687], [1.252, 4.883, -12.538], [3.877, 0.111, -12.332], [3.561, 2.518, -12.395], [2.513, 6.538, -9.058], [2.52, 2.985, -9.07], [3.773, 1.467, -9.06], [3.779, 5.024, -9.068], [5.036, 2.986, -9.071], [1.261, 5.03, -9.072], [5.029, 6.537, -9.06], [1.257, 1.476, -9.056], [2.516, 3.58, -8.154], [2.513, 0.017, -8.145], [3.775, 4.433, -8.15], [1.258, 4.435, -8.156], [-0.004, 0.015, -8.146], [-0.001, 3.581, -8.155], [3.773, 0.87, -8.146], [1.254, 0.872, -8.146], [2.515, 6.222, -6.919], [3.774, 5.338, -6.916], [1.255, 5.339, -6.921], [-0.005, 2.671, -6.925], [2.514, 2.672, -6.922], [3.772, 1.786, -6.92], [5.031, 6.223, -6.918], [1.255, 1.788, -6.92], [1.257, 4.449, -5.66], [3.775, 4.446, -5.658], [2.515, 7.119, -5.662], [5.035, 3.556, -5.662], [1.257, 0.891, -5.665], [2.515, 3.558, -5.661], [3.774, 0.889, -5.664], [5.034, -0.0, -5.662], [1.257, 5.34, -4.404], [3.776, 1.778, -4.406], [3.776, 5.34, -4.404], [2.516, 6.23, -4.404], [1.258, 1.779, -4.405], [5.033, 2.669, -4.403], [-0.002, 6.232, -4.405], [2.517, 2.67, -4.403], [0.0, 0.0, -3.147], [3.777, 4.451, -3.147], [0.0, 3.561, -3.147], [3.777, 0.89, -3.147], [2.518, 0.0, -3.147], [1.259, 4.451, -3.147], [2.518, 3.561, -3.147], [1.259, 0.89, -3.147], [1.259, 1.78, -1.888], [0.0, 6.231, -1.888], [1.259, 5.341, -1.888], [0.0, 2.67, -1.888], [3.777, 1.78, -1.888], [2.518, 6.231, -1.888], [3.777, 5.341, -1.888], [2.518, 2.67, -1.888], [2.518, 3.561, -0.629], [1.259, 0.89, -0.629], [2.518, 0.0, -0.629], [1.259, 4.451, -0.629], [0.0, 3.561, -0.629], [3.777, 0.89, -0.629], [0.0, 0.0, -0.629], [3.777, 4.451, -0.629], [3.777, 5.341, 0.629], [2.518, 2.67, 0.629], [3.777, 1.78, 0.629], [2.518, 6.231, 0.629], [1.259, 5.341, 0.629], [0.0, 2.67, 0.629], [1.259, 1.78, 0.629], [0.0, 6.231, 0.629], [0.0, 0.0, 1.888], [3.777, 4.451, 1.888], [0.0, 3.561, 1.888], [3.777, 0.89, 1.888], [2.518, 0.0, 1.888], [1.259, 4.451, 1.888], [2.518, 3.561, 1.888], [1.259, 0.89, 1.888], [1.259, 1.78, 3.147], [0.0, 6.231, 3.147], [1.259, 5.341, 3.147], [0.0, 2.67, 3.147], [3.777, 1.78, 3.147], [2.518, 6.231, 3.147], [3.777, 5.341, 3.147], [2.518, 2.67, 3.147], [1.256, 0.892, 4.406], [0.001, 3.562, 4.404], [3.772, 0.888, 4.403], [-0.002, -0.002, 4.407], [2.513, -0.004, 4.408], [2.519, 3.558, 4.406], [3.777, 4.452, 4.406], [1.261, 4.451, 4.405], [3.776, 1.779, 5.662], [1.257, 1.786, 5.663], [2.516, 6.225, 5.666], [-0.001, 6.229, 5.666], [3.776, 5.345, 5.665], [2.519, 2.665, 5.664], [-0.003, 2.666, 5.659], [1.256, 5.343, 5.663], [2.508, 0.015, 6.895], [3.762, 0.874, 6.896], [5.023, 0.021, 6.893], [3.775, 4.429, 6.889], [1.251, 0.869, 6.886], [5.036, 3.58, 6.887], [2.518, 3.574, 6.895], [1.262, 4.43, 6.891], [2.509, 6.541, 7.811], [3.777, 5.028, 7.803], [1.249, 1.462, 7.804], [5.017, 6.55, 7.811], [3.762, 1.468, 7.814], [0.004, 2.984, 7.803], [2.517, 2.982, 7.814], [1.266, 5.022, 7.81], [4.316, 3.805, 10.847], [2.742, 1.507, 10.959], [0.825, 6.088, 11.002], [0.214, 1.422, 11.278], [3.347, 6.194, 11.331], [1.808, 3.791, 11.472], [1.878, 0.186, 13.345], [0.461, 2.785, 13.367], [3.223, 4.737, 13.373], [4.402, 0.222, 13.515], [1.044, 1.418, 15.508], [2.731, 6.114, 15.519], [4.392, 3.769, 15.455], [3.523, 1.439, 15.488], [0.248, 6.089, 15.47], [1.874, 3.766, 15.619], [4.389, 0.196, 17.723], [1.051, 4.96, 17.756], [2.695, 2.559, 17.752], [1.872, 0.196, 17.802], [3.57, 4.934, 17.795], [0.174, 2.582, 17.775]]}, "structure_relaxed_in_r2scan": {"lattice_angstrom": [[5.035, 0.0, 0.0], [0.0, 7.121, 0.0], [0.61, 2.469, 34.667]], "species": ["Ga", "Ga", "Ga", "Ir", "Ir", "Ir", "Ir", "Ga", "Ga", "Ga", "H", "H", "H", "H", "H", "H", "H", "H", "C", "C", "C", "C", "C", "C", "C", "C", "C", "C", "C", "C", "C", "C", "C", "C", "C", "C", "C", "C", "C", "C", "C", "C", "C", "C", "C", "C", "C", "C", "C", "C", "C", "C", "C", "C", "C", "C", "C", "C", "C", "C", "C", "C", "C", "C", "C", "C", "C", "C", "C", "C", "C", "C", "C", "C", "C", "C", "C", "C", "C", "C", "C", "C", "C", "C", "C", "C", "C", "C", "C", "C", "C", "C", "C", "C", "C", "C", "C", "C", "C", "C", "C", "C", "C", "C", "C", "C", "C", "C", "C", "C", "C", "C", "C", "C", "C", "C", "C", "C", "C", "C", "C", "C", "H", "H", "H", "H", "H", "H", "H", "H", "Ga", "Ga", "Ga", "Ir", "Ir", "Ir", "Ga", "Ga", "Ga", "Ir", "Ir", "Ir", "Ir", "Ga", "Ga", "Ga", "Ir", "Ir", "Ir", "Ga", "Ga", "Ga"], "cartesian_positions_angstrom": [[4.65, 3.651, -14.633], [2.917, 6.05, -14.642], [1.263, 1.291, -14.434], [2.095, 3.624, -14.772], [0.434, 6.079, -14.78], [3.783, 1.289, -14.682], [3.775, 4.859, -12.614], [1.255, 4.86, -12.485], [3.771, 0.084, -12.22], [3.724, 2.508, -12.246], [2.522, 6.543, -9.073], [2.525, 2.989, -9.072], [3.775, 1.466, -9.071], [3.774, 5.016, -9.077], [5.03, 2.99, -9.071], [1.257, 5.022, -9.071], [5.037, 6.543, -9.072], [1.258, 1.464, -9.075], [2.519, 3.579, -8.153], [2.518, 0.019, -8.159], [3.777, 4.431, -8.155], [1.258, 4.429, -8.155], [-0.0, 0.019, -8.158], [-0.0, 3.58, -8.153], [3.777, 0.871, -8.156], [1.259, 0.871, -8.158], [2.521, 6.227, -6.93], [3.779, 5.344, -6.926], [1.262, 5.343, -6.928], [0.0, 2.668, -6.924], [2.517, 2.667, -6.922], [3.776, 1.782, -6.926], [5.038, 6.227, -6.929], [1.259, 1.782, -6.924], [1.26, 4.454, -5.664], [3.777, 4.452, -5.664], [2.519, 7.119, -5.667], [5.037, 3.559, -5.662], [1.26, 0.889, -5.664], [2.518, 3.559, -5.662], [3.778, 0.889, -5.663], [5.036, -0.001, -5.666], [1.257, 5.341, -4.406], [3.779, 1.78, -4.407], [3.775, 5.341, -4.404], [2.516, 6.233, -4.405], [1.26, 1.78, -4.405], [5.037, 2.669, -4.405], [-0.002, 6.231, -4.406], [2.52, 2.669, -4.404], [0.0, 0.0, -3.147], [3.777, 4.451, -3.147], [0.0, 3.561, -3.147], [3.777, 0.89, -3.147], [2.518, 0.0, -3.147], [1.259, 4.451, -3.147], [2.518, 3.561, -3.147], [1.259, 0.89, -3.147], [1.259, 1.78, -1.888], [0.0, 6.231, -1.888], [1.259, 5.341, -1.888], [0.0, 2.67, -1.888], [3.777, 1.78, -1.888], [2.518, 6.231, -1.888], [3.777, 5.341, -1.888], [2.518, 2.67, -1.888], [2.518, 3.561, -0.629], [1.259, 0.89, -0.629], [2.518, 0.0, -0.629], [1.259, 4.451, -0.629], [0.0, 3.561, -0.629], [3.777, 0.89, -0.629], [0.0, 0.0, -0.629], [3.777, 4.451, -0.629], [3.777, 5.341, 0.629], [2.518, 2.67, 0.629], [3.777, 1.78, 0.629], [2.518, 6.231, 0.629], [1.259, 5.341, 0.629], [0.0, 2.67, 0.629], [1.259, 1.78, 0.629], [0.0, 6.231, 0.629], [0.0, 0.0, 1.888], [3.777, 4.451, 1.888], [0.0, 3.561, 1.888], [3.777, 0.89, 1.888], [2.518, 0.0, 1.888], [1.259, 4.451, 1.888], [2.518, 3.561, 1.888], [1.259, 0.89, 1.888], [1.259, 1.78, 3.147], [0.0, 6.231, 3.147], [1.259, 5.341, 3.147], [0.0, 2.67, 3.147], [3.777, 1.78, 3.147], [2.518, 6.231, 3.147], [3.777, 5.341, 3.147], [2.518, 2.67, 3.147], [1.259, 0.893, 4.405], [-0.001, 3.563, 4.405], [3.776, 0.891, 4.407], [0.0, -0.0, 4.406], [2.516, 0.0, 4.404], [2.517, 3.562, 4.405], [3.776, 4.452, 4.404], [1.258, 4.452, 4.407], [3.778, 1.784, 5.666], [1.257, 1.784, 5.666], [2.518, 6.231, 5.666], [-0.002, 6.229, 5.666], [3.774, 5.344, 5.666], [2.518, 2.666, 5.666], [-0.001, 2.67, 5.666], [1.259, 5.348, 5.665], [2.515, 0.017, 6.899], [3.773, 0.87, 6.895], [5.034, 0.02, 6.897], [3.773, 4.434, 6.898], [1.259, 0.871, 6.895], [5.032, 3.58, 6.899], [2.516, 3.581, 6.894], [1.257, 4.434, 6.895], [2.52, 6.546, 7.816], [3.768, 5.029, 7.814], [1.254, 1.462, 7.813], [5.032, 6.552, 7.817], [3.777, 1.464, 7.813], [-0.0, 2.983, 7.814], [2.514, 2.991, 7.813], [1.261, 5.027, 7.812], [4.319, 3.805, 10.849], [2.737, 1.496, 10.916], [0.834, 6.102, 10.958], [0.218, 1.428, 11.261], [3.346, 6.183, 11.322], [1.807, 3.792, 11.45], [1.874, 0.182, 13.326], [0.444, 2.771, 13.364], [3.25, 4.74, 13.375], [4.398, 0.22, 13.52], [1.054, 1.404, 15.508], [2.717, 6.121, 15.521], [4.393, 3.765, 15.456], [3.531, 1.44, 15.497], [0.236, 6.083, 15.477], [1.875, 3.762, 15.595], [4.398, 0.2, 17.697], [1.044, 4.958, 17.739], [2.71, 2.563, 17.744], [1.879, 0.2, 17.77], [3.573, 4.934, 17.771], [0.182, 2.589, 17.76]]}}, {"contact_face": "(100)", "contact_strains_percent": [1.9, -3.9], "area_angstrom2": 53.8, "formula": "C168H24Ga30Ir24", "electron_barrier_eV": 4.94, "hole_barrier_eV": 0.35, "interface_energy_J_per_m2": 0.68, "rough_electron_barriers_at_the_semiconductors_upper_and_lower_faces_from_the_field_in_its_middle_eV": [5.07, 4.82], "k_mesh": [4, 4, 1], "largest_force_eV_per_angstrom": 0.266, "relaxation_settled": true, "thickest_mixed_layer_angstrom": 0.0, "contact_atoms": 54, "contact_atoms_over_3.6_angstrom_from_the_semiconductors": 54, "structure_from_the_learned_potential": {"lattice_angstrom": [[5.035, 3.561, 0.0], [-5.035, 7.121, 0.0], [0.03, 0.948, 38.956]], "species": ["Ga", "Ga", "Ga", "Ga", "Ga", "Ga", "Ir", "Ir", "Ir", "Ir", "Ir", "Ir", "Ga", "Ga", "Ga", "Ga", "Ga", "Ga", "H", "H", "H", "H", "H", "H", "H", "H", "H", "H", "H", "H", "C", "C", "C", "C", "C", "C", "C", "C", "C", "C", "C", "C", "C", "C", "C", "C", "C", "C", "C", "C", "C", "C", "C", "C", "C", "C", "C", "C", "C", "C", "C", "C", "C", "C", "C", "C", "C", "C", "C", "C", "C", "C", "C", "C", "C", "C", "C", "C", "C", "C", "C", "C", "C", "C", "C", "C", "C", "C", "C", "C", "C", "C", "C", "C", "C", "C", "C", "C", "C", "C", "C", "C", "C", "C", "C", "C", "C", "C", "C", "C", "C", "C", "C", "C", "C", "C", "C", "C", "C", "C", "C", "C", "C", "C", "C", "C", "C", "C", "C", "C", "C", "C", "C", "C", "C", "C", "C", "C", "C", "C", "C", "C", "C", "C", "C", "C", "C", "C", "C", "C", "C", "C", "C", "C", "C", "C", "C", "C", "C", "C", "C", "C", "C", "C", "C", "C", "C", "C", "C", "C", "C", "C", "C", "C", "C", "C", "C", "C", "C", "C", "C", "C", "C", "C", "C", "C", "C", "C", "C", "C", "C", "C", "C", "C", "C", "C", "C", "C", "H", "H", "H", "H", "H", "H", "H", "H", "H", "H", "H", "H", "Ga", "Ga", "Ga", "Ga", "Ga", "Ga", "Ir", "Ir", "Ir", "Ir", "Ir", "Ir", "Ga", "Ga", "Ga", "Ga", "Ga", "Ga", "Ir", "Ir", "Ir", "Ir", "Ir", "Ir", "Ga", "Ga", "Ga", "Ga", "Ga", "Ga", "Ir", "Ir", "Ir", "Ir", "Ir", "Ir"], "cartesian_positions_angstrom": [[2.037, 2.289, -17.656], [-1.307, 7.018, -17.618], [4.562, 4.07, -17.646], [1.215, 8.802, -17.622], [2.877, 6.452, -17.596], [0.357, 4.664, -17.606], [-3.407, 7.34, -16.092], [-0.906, 9.111, -16.104], [-0.037, 2.567, -16.032], [2.472, 4.34, -16.048], [-1.724, 4.971, -15.932], [0.768, 6.733, -15.955], [2.902, 6.405, -14.582], [1.164, 8.864, -14.59], [4.572, 4.042, -14.532], [-1.348, 7.1, -14.476], [2.064, 2.254, -14.5], [0.402, 4.622, -14.543], [-1.264, 4.762, -10.319], [1.264, 4.765, -10.324], [-2.52, 6.796, -10.32], [1.256, 1.212, -10.328], [0.013, 10.366, -10.319], [2.534, 3.253, -10.309], [-1.255, 8.316, -10.321], [0.001, 6.802, -10.321], [0.013, 3.26, -10.312], [3.78, 4.758, -10.332], [1.26, 8.303, -10.314], [2.532, 6.812, -10.309], [-1.259, 5.358, -9.406], [1.261, 5.355, -9.406], [0.002, 9.767, -9.405], [0.002, 6.205, -9.405], [-1.254, 8.912, -9.406], [-2.519, 6.204, -9.405], [-3.777, 5.351, -9.412], [1.258, 1.799, -9.406], [2.522, 2.646, -9.403], [-1.251, 1.796, -9.417], [0.004, 2.655, -9.402], [2.522, 6.205, -9.404], [1.265, 8.004, -8.178], [1.265, 4.447, -8.174], [3.781, 4.443, -8.186], [-2.52, 7.116, -8.179], [0.003, 3.565, -8.172], [0.005, 7.121, -8.179], [0.005, -0.006, -8.176], [1.26, 0.885, -8.176], [2.522, 3.559, -8.178], [-1.257, 4.448, -8.174], [-1.257, 8.0, -8.176], [2.524, 7.116, -8.176], [1.261, 8.896, -6.918], [3.782, 5.335, -6.924], [-0.0, 9.784, -6.914], [0.003, 6.228, -6.919], [0.001, 2.668, -6.914], [1.261, 1.782, -6.919], [-2.519, 6.231, -6.919], [1.261, 5.337, -6.914], [-1.259, 8.894, -6.917], [-1.259, 5.344, -6.918], [2.522, 2.667, -6.92], [2.522, 6.228, -6.915], [1.264, 8.006, -5.659], [-5.031, 7.119, -5.659], [3.777, 4.446, -5.661], [-3.773, 8.01, -5.66], [0.003, 7.12, -5.66], [-0.005, 3.56, -5.657], [-2.516, 7.118, -5.661], [-1.257, 8.006, -5.657], [1.257, 4.444, -5.657], [-1.259, 4.455, -5.658], [2.517, 3.556, -5.66], [-2.512, 3.558, -5.655], [0.001, 2.669, -4.4], [-1.257, 1.778, -4.404], [-3.772, 5.339, -4.404], [-2.516, 6.233, -4.4], [1.261, 5.338, -4.402], [0.002, 9.788, -4.399], [1.258, 1.78, -4.402], [2.519, 2.667, -4.401], [0.005, 6.232, -4.401], [-1.258, 8.9, -4.402], [2.519, 6.228, -4.399], [-1.256, 5.345, -4.4], [-2.518, 7.121, -3.147], [1.259, 8.011, -3.147], [2.518, 3.561, -3.147], [-3.777, 8.011, -3.147], [0.0, 3.561, -3.147], [3.777, 4.451, -3.147], [0.0, 7.121, -3.147], [-1.259, 4.451, -3.147], [0.0, 0.0, -3.147], [-1.259, 8.011, -3.147], [-2.518, 3.561, -3.147], [1.259, 4.451, -3.147], [-1.259, 8.902, -1.888], [-2.518, 6.231, -1.888], [3.777, 5.341, -1.888], [2.518, 2.67, -1.888], [1.259, 5.341, -1.888], [0.0, 2.67, -1.888], [-3.777, 5.341, -1.888], [0.0, 6.231, -1.888], [1.259, 1.78, -1.888], [0.0, 9.792, -1.888], [-1.259, 5.341, -1.888], [2.518, 6.231, -1.888], [0.0, 0.0, -0.629], [-1.259, 8.011, -0.629], [0.0, 3.561, -0.629], [3.777, 4.451, -0.629], [-2.518, 3.561, -0.629], [1.259, 4.451, -0.629], [-2.518, 7.121, -0.629], [1.259, 8.011, -0.629], [2.518, 3.561, -0.629], [1.259, 0.89, -0.629], [0.0, 7.121, -0.629], [-1.259, 4.451, -0.629], [1.259, 1.78, 0.629], [0.0, 9.792, 0.629], [1.259, 5.341, 0.629], [0.0, 2.67, 0.629], [-1.259, 5.341, 0.629], [2.518, 6.231, 0.629], [-1.259, 8.902, 0.629], [-2.518, 6.231, 0.629], [-1.259, 1.78, 0.629], [2.518, 2.67, 0.629], [-3.777, 5.341, 0.629], [0.0, 6.231, 0.629], [2.518, 3.561, 1.888], [1.259, 0.89, 1.888], [-2.518, 3.561, 1.888], [1.259, 4.451, 1.888], [0.0, 7.121, 1.888], [-1.259, 4.451, 1.888], [0.0, 0.0, 1.888], [-1.259, 8.011, 1.888], [0.0, 3.561, 1.888], [3.777, 4.451, 1.888], [-2.518, 7.121, 1.888], [1.259, 8.011, 1.888], [-1.259, 1.78, 3.147], [2.518, 2.67, 3.147], [-1.259, 5.341, 3.147], [2.518, 6.231, 3.147], [-3.777, 5.341, 3.147], [0.0, 6.231, 3.147], [1.259, 1.78, 3.147], [0.0, 9.792, 3.147], [1.259, 5.341, 3.147], [0.0, 2.67, 3.147], [-1.259, 8.902, 3.147], [-2.518, 6.231, 3.147], [2.517, 3.552, 4.403], [-3.778, 8.006, 4.405], [-2.515, 3.556, 4.405], [-1.261, 8.012, 4.404], [1.263, 4.448, 4.402], [0.002, 3.556, 4.399], [-2.517, 7.116, 4.402], [-5.04, 7.118, 4.398], [-0.002, 7.121, 4.404], [1.259, 8.009, 4.402], [3.772, 4.449, 4.404], [-1.257, 4.451, 4.406], [2.515, 2.664, 5.658], [-1.261, 8.902, 5.666], [1.261, 1.777, 5.668], [2.522, 6.227, 5.665], [1.256, 5.353, 5.661], [-0.004, 9.788, 5.66], [-1.255, 5.344, 5.667], [-0.002, 6.231, 5.661], [0.004, 2.667, 5.66], [-2.517, 6.223, 5.665], [-3.782, 5.345, 5.66], [-1.256, 1.782, 5.666], [2.518, 3.584, 6.885], [1.259, 4.436, 6.89], [-3.779, 7.989, 6.898], [0.002, 0.012, 6.897], [-2.521, 3.58, 6.893], [-1.257, 7.992, 6.895], [-1.26, 4.426, 6.895], [-0.001, 7.144, 6.889], [3.781, 4.43, 6.896], [0.001, 3.575, 6.894], [-2.519, 7.134, 6.9], [1.255, 7.995, 6.89], [2.514, 2.976, 7.791], [1.253, 1.472, 7.806], [2.53, 6.536, 7.802], [-1.244, 8.598, 7.8], [0.006, 10.088, 7.808], [1.273, 5.039, 7.803], [-0.002, 2.981, 7.81], [-1.262, 5.025, 7.808], [-0.003, 6.539, 7.798], [3.778, 5.029, 7.81], [-2.522, 6.534, 7.816], [1.247, 8.586, 7.806], [-3.823, 6.214, 11.979], [-2.125, 3.799, 12.05], [-0.455, 1.442, 12.057], [0.409, 5.599, 12.028], [-1.297, 8.008, 12.095], [2.083, 3.226, 12.097], [-0.029, 3.529, 13.529], [-3.399, 8.268, 13.552], [-1.714, 5.898, 13.473], [0.816, 7.69, 13.507], [-0.855, 10.066, 13.577], [2.489, 5.308, 13.564], [0.379, 5.613, 15.115], [-3.793, 6.193, 15.125], [2.066, 3.229, 15.146], [-0.448, 1.462, 15.151], [-1.288, 7.972, 15.129], [-2.126, 3.836, 15.127], [0.812, 7.683, 16.673], [2.484, 5.316, 16.687], [-0.864, 10.055, 16.689], [-1.702, 5.905, 16.67], [-0.028, 3.539, 16.685], [-3.381, 8.276, 16.688], [-3.796, 6.191, 18.228], [-2.13, 3.835, 18.231], [-0.449, 1.457, 18.228], [-1.277, 7.973, 18.234], [0.389, 5.616, 18.235], [2.071, 3.238, 18.231], [0.818, 7.685, 19.801], [2.49, 5.322, 19.774], [-0.859, 10.056, 19.755], [-1.702, 5.902, 19.803], [-0.032, 3.538, 19.775], [-3.38, 8.274, 19.754]]}, "structure_relaxed_in_r2scan": {"lattice_angstrom": [[5.035, 3.561, 0.0], [-5.035, 7.121, 0.0], [0.025, 0.931, 38.877]], "species": ["Ga", "Ga", "Ga", "Ga", "Ga", "Ga", "Ir", "Ir", "Ir", "Ir", "Ir", "Ir", "Ga", "Ga", "Ga", "Ga", "Ga", "Ga", "H", "H", "H", "H", "H", "H", "H", "H", "H", "H", "H", "H", "C", "C", "C", "C", "C", "C", "C", "C", "C", "C", "C", "C", "C", "C", "C", "C", "C", "C", "C", "C", "C", "C", "C", "C", "C", "C", "C", "C", "C", "C", "C", "C", "C", "C", "C", "C", "C", "C", "C", "C", "C", "C", "C", "C", "C", "C", "C", "C", "C", "C", "C", "C", "C", "C", "C", "C", "C", "C", "C", "C", "C", "C", "C", "C", "C", "C", "C", "C", "C", "C", "C", "C", "C", "C", "C", "C", "C", "C", "C", "C", "C", "C", "C", "C", "C", "C", "C", "C", "C", "C", "C", "C", "C", "C", "C", "C", "C", "C", "C", "C", "C", "C", "C", "C", "C", "C", "C", "C", "C", "C", "C", "C", "C", "C", "C", "C", "C", "C", "C", "C", "C", "C", "C", "C", "C", "C", "C", "C", "C", "C", "C", "C", "C", "C", "C", "C", "C", "C", "C", "C", "C", "C", "C", "C", "C", "C", "C", "C", "C", "C", "C", "C", "C", "C", "C", "C", "C", "C", "C", "C", "C", "C", "C", "C", "C", "C", "C", "C", "H", "H", "H", "H", "H", "H", "H", "H", "H", "H", "H", "H", "Ga", "Ga", "Ga", "Ga", "Ga", "Ga", "Ir", "Ir", "Ir", "Ir", "Ir", "Ir", "Ga", "Ga", "Ga", "Ga", "Ga", "Ga", "Ir", "Ir", "Ir", "Ir", "Ir", "Ir", "Ga", "Ga", "Ga", "Ga", "Ga", "Ga", "Ir", "Ir", "Ir", "Ir", "Ir", "Ir"], "cartesian_positions_angstrom": [[2.043, 2.298, -17.71], [-1.272, 6.985, -17.458], [4.562, 4.079, -17.708], [1.241, 8.774, -17.464], [2.842, 6.512, -17.456], [0.322, 4.731, -17.459], [-3.43, 7.378, -16.204], [-0.922, 9.151, -16.206], [-0.029, 2.567, -16.185], [2.481, 4.343, -16.188], [-1.725, 4.988, -15.513], [0.764, 6.748, -15.513], [3.033, 6.239, -14.469], [1.038, 9.059, -14.451], [4.565, 4.071, -14.43], [-1.499, 7.307, -14.387], [2.051, 2.301, -14.262], [0.539, 4.429, -14.412], [-1.26, 4.767, -10.337], [1.261, 4.769, -10.34], [-2.517, 6.811, -10.339], [1.256, 1.202, -10.327], [-0.001, 10.37, -10.34], [2.519, 3.245, -10.336], [-1.257, 8.334, -10.34], [0.002, 6.807, -10.341], [0.003, 3.246, -10.332], [3.784, 4.768, -10.337], [1.256, 8.332, -10.338], [2.522, 6.805, -10.34], [-1.258, 5.36, -9.421], [1.26, 5.361, -9.423], [0.002, 9.775, -9.424], [0.001, 6.214, -9.425], [-1.258, 8.924, -9.421], [-2.516, 6.216, -9.424], [-3.775, 5.362, -9.42], [1.26, 1.798, -9.416], [2.517, 2.655, -9.42], [-1.254, 1.8, -9.42], [0.003, 2.654, -9.416], [2.521, 6.212, -9.423], [1.259, 8.008, -8.19], [1.259, 4.452, -8.19], [3.778, 4.45, -8.187], [-2.514, 7.122, -8.188], [0.001, 3.568, -8.187], [-0.0, 7.123, -8.192], [0.003, 0.005, -8.192], [1.264, 0.887, -8.184], [2.518, 3.567, -8.188], [-1.259, 4.45, -8.189], [-1.258, 8.01, -8.19], [2.519, 7.123, -8.19], [1.259, 8.902, -6.928], [3.778, 5.343, -6.923], [0.0, 9.794, -6.929], [0.0, 6.233, -6.928], [0.003, 2.672, -6.927], [1.261, 1.779, -6.923], [-2.517, 6.232, -6.925], [1.259, 5.341, -6.926], [-1.259, 8.904, -6.928], [-1.258, 5.341, -6.925], [2.518, 2.675, -6.926], [2.517, 6.232, -6.926], [1.259, 8.013, -5.668], [-5.034, 7.122, -5.668], [3.777, 4.452, -5.665], [-3.775, 8.01, -5.666], [0.001, 7.123, -5.669], [-0.001, 3.562, -5.668], [-2.515, 7.122, -5.667], [-1.258, 8.014, -5.668], [1.258, 4.452, -5.668], [-1.26, 4.452, -5.665], [2.518, 3.563, -5.667], [-2.518, 3.561, -5.667], [0.003, 2.671, -4.408], [-1.258, 1.783, -4.406], [-3.774, 5.342, -4.408], [-2.515, 6.232, -4.408], [1.258, 5.34, -4.407], [0.002, 9.793, -4.408], [1.263, 1.781, -4.408], [2.521, 2.672, -4.409], [0.001, 6.234, -4.409], [-1.256, 8.902, -4.407], [2.516, 6.231, -4.408], [-1.256, 5.342, -4.406], [-2.518, 7.121, -3.147], [1.259, 8.011, -3.147], [2.518, 3.561, -3.147], [-3.777, 8.011, -3.147], [0.0, 3.561, -3.147], [3.777, 4.451, -3.147], [0.0, 7.121, -3.147], [-1.259, 4.451, -3.147], [0.0, 0.0, -3.147], [-1.259, 8.011, -3.147], [-2.518, 3.561, -3.147], [1.259, 4.451, -3.147], [-1.259, 8.902, -1.888], [-2.518, 6.231, -1.888], [3.777, 5.341, -1.888], [2.518, 2.67, -1.888], [1.259, 5.341, -1.888], [0.0, 2.67, -1.888], [-3.777, 5.341, -1.888], [0.0, 6.231, -1.888], [1.259, 1.78, -1.888], [0.0, 9.792, -1.888], [-1.259, 5.341, -1.888], [2.518, 6.231, -1.888], [0.0, 0.0, -0.629], [-1.259, 8.011, -0.629], [0.0, 3.561, -0.629], [3.777, 4.451, -0.629], [-2.518, 3.561, -0.629], [1.259, 4.451, -0.629], [-2.518, 7.121, -0.629], [1.259, 8.011, -0.629], [2.518, 3.561, -0.629], [1.259, 0.89, -0.629], [0.0, 7.121, -0.629], [-1.259, 4.451, -0.629], [1.259, 1.78, 0.629], [0.0, 9.792, 0.629], [1.259, 5.341, 0.629], [0.0, 2.67, 0.629], [-1.259, 5.341, 0.629], [2.518, 6.231, 0.629], [-1.259, 8.902, 0.629], [-2.518, 6.231, 0.629], [-1.259, 1.78, 0.629], [2.518, 2.67, 0.629], [-3.777, 5.341, 0.629], [0.0, 6.231, 0.629], [2.518, 3.561, 1.888], [1.259, 0.89, 1.888], [-2.518, 3.561, 1.888], [1.259, 4.451, 1.888], [0.0, 7.121, 1.888], [-1.259, 4.451, 1.888], [0.0, 0.0, 1.888], [-1.259, 8.011, 1.888], [0.0, 3.561, 1.888], [3.777, 4.451, 1.888], [-2.518, 7.121, 1.888], [1.259, 8.011, 1.888], [-1.259, 1.78, 3.147], [2.518, 2.67, 3.147], [-1.259, 5.341, 3.147], [2.518, 6.231, 3.147], [-3.777, 5.341, 3.147], [0.0, 6.231, 3.147], [1.259, 1.78, 3.147], [0.0, 9.792, 3.147], [1.259, 5.341, 3.147], [0.0, 2.67, 3.147], [-1.259, 8.902, 3.147], [-2.518, 6.231, 3.147], [2.517, 3.561, 4.406], [-3.777, 8.009, 4.405], [-2.516, 3.562, 4.406], [-1.259, 8.009, 4.407], [1.259, 4.454, 4.408], [0.0, 3.562, 4.407], [-2.518, 7.12, 4.409], [-5.038, 7.122, 4.408], [0.002, 7.122, 4.407], [1.26, 8.012, 4.407], [3.775, 4.452, 4.408], [-1.258, 4.455, 4.41], [2.515, 2.668, 5.669], [-1.261, 8.903, 5.668], [1.256, 1.784, 5.666], [2.52, 6.23, 5.669], [1.261, 5.347, 5.671], [0.0, 9.784, 5.667], [-1.258, 5.345, 5.673], [0.0, 6.229, 5.67], [-0.001, 2.671, 5.67], [-2.518, 6.228, 5.672], [-3.775, 5.342, 5.669], [-1.257, 1.785, 5.67], [2.513, 3.583, 6.897], [1.256, 4.437, 6.904], [-3.779, 7.992, 6.895], [-0.004, 0.017, 6.897], [-2.512, 3.573, 6.908], [-1.256, 7.987, 6.898], [-1.257, 4.436, 6.907], [0.007, 7.137, 6.904], [3.772, 4.433, 6.902], [-0.001, 3.581, 6.903], [-2.52, 7.142, 6.902], [1.266, 7.988, 6.898], [2.513, 2.996, 7.816], [1.26, 1.466, 7.81], [2.522, 6.541, 7.826], [-1.257, 8.582, 7.812], [-0.009, 10.108, 7.817], [1.253, 5.032, 7.817], [-0.002, 2.99, 7.822], [-1.257, 5.03, 7.823], [0.014, 6.543, 7.819], [3.77, 5.028, 7.816], [-2.522, 6.547, 7.816], [1.268, 8.583, 7.814], [-3.979, 6.441, 11.956], [-1.958, 3.582, 11.95], [-0.456, 1.466, 11.855], [0.556, 5.367, 11.921], [-1.456, 8.215, 11.944], [2.058, 3.248, 11.917], [-0.018, 3.507, 13.731], [-3.414, 8.314, 13.708], [-1.711, 5.902, 13.016], [0.809, 7.684, 13.018], [-0.897, 10.094, 13.708], [2.502, 5.288, 13.73], [0.335, 5.681, 14.976], [-3.765, 6.14, 14.978], [2.061, 3.24, 15.235], [-0.456, 1.459, 15.23], [-1.25, 7.922, 14.977], [-2.178, 3.895, 14.992], [0.803, 7.687, 16.551], [2.462, 5.344, 16.726], [-0.85, 10.029, 16.699], [-1.711, 5.909, 16.552], [-0.056, 3.564, 16.726], [-3.37, 8.248, 16.7], [-3.78, 6.159, 18.199], [-2.161, 3.87, 18.209], [-0.453, 1.454, 18.196], [-1.262, 7.94, 18.2], [0.357, 5.65, 18.208], [2.066, 3.234, 18.197], [0.806, 7.682, 19.878], [2.465, 5.34, 19.701], [-0.85, 10.028, 19.676], [-1.71, 5.903, 19.878], [-0.054, 3.559, 19.7], [-3.368, 8.247, 19.676]]}}], "notes_on_the_results": {"notes": ["at hole barriers under 0.59 eV the Fermi level is inside r²SCAN's own valence band, whose holes may hold the barrier up", "the search could add or remove atoms at the chemical potentials given, as if from a reservoir, and the interface energy includes what that gained; had the two crystals been their only source, with pure elements left over, the same cells would give 0.75 J/m², or less if those elements reacted in turn"]}, "run_times": ["structure search with the learned potential PET-MAD, 4 runs (127 to 246 atoms): 704 to 1,385 s each on 16 vCPUs (Intel Xeon).", "r²SCAN relaxation in our DFT code, 3 runs (127 to 246 atoms): 128 to 492 s each on 16 vCPUs (Intel Xeon).", "r²SCAN single point in our DFT code, 3 runs (127 to 246 atoms): 243 to 1,044 s each on 16 vCPUs (Intel Xeon)."]}